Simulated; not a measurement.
{"formula": "SrWO4", "space_group": "P2_1/c", "property": "spin–orbit splittings at the band edges", "method": {"name": "r²SCAN with spin–orbit coupling", "program": "dft", "known_error": "In our tests on 11 semiconductors with no atom heavier than tellurium, r²SCAN's split-off energies were typically 5% under the measured ones (in Carrier and Wei, arXiv:cond-mat/0403409), while its gaps are usually too narrow, and its spin splittings have had only one test against measurement (Sakano et al., arXiv:1205.3005)."}, "notes": ["The bands, and so the gap, were made self-consistent with spin–orbit coupling, with no atom moved.", "The crystal has an inversion, which with time reversal keeps every level twofold, so no band's spins are split.", "Coordinates of k are in the reciprocal axes of the conventional cell.", "The remaining notes are on the crystal's structure and ground state.", "In a wide-gap oxide of Ti, V, Nb, Ta, Mo or W, the gap in r²SCAN is typically 0 to 15% below the measured edge of absorption, by our tests."], "structure": {"cell": {"a": 7.137, "b": 7.536, "c": 8.735, "beta": 126.71}, "sites": [["Sr", "4e", 0.1723, 0.1514, 0.2725], ["W", "4e", 0.3159, 0.6653, 0.1966], ["O", "4e", 0.1262, 0.6482, 0.6107], ["O", "4e", 0.1839, 0.0032, 0.7477], ["O", "4e", 0.3368, 0.6044, 0.0112], ["O", "4e", 0.3909, 0.2189, 0.1117]], "relaxed_in": "r²SCAN", "starting_structure": "a guess, made by putting other elements into another crystal's structure, and relaxing or resizing it with learned potentials"}, "values": {"r²SCAN_gap_without_the_coupling_eV": 5.29, "r²SCAN_gap_with_the_coupling_eV": 5.27, "valence_top_at": "zone-boundary point k = (0.5, 0, 0)", "conduction_bottom_at": "Γ", "valence_spin_splitting_meV": 0, "valence_spin_splitting_coefficient_α_eV_Å": 0, "conduction_spin_splitting_meV": 0, "conduction_spin_splitting_coefficient_α_eV_Å": 0}, "ground_state": {"method": "r²SCAN", "program": "dft", "energy_above_hull_meV_per_atom": 65, "magnetic_order": "none"}, "notes_on_the_results": {"notes": ["Without the coupling, neither edge is a threefold level that lies clear of the other bands, so no split-off energy is given.", "The remaining notes are on the crystal's structure and ground state.", "The crystal lies 65 meV per atom above another structure of this formula, one from the Materials Project in space group I4_1/a."]}, "run_times": {"this_property": ["r²SCAN+SOC single point with band energies (24 atoms, 30 k-points, with a search for the band edges over many further k-points): 22 s on 16 vCPUs (AMD EPYC)."]}}